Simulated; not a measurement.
{"formula": "Sr2PtGa3", "space_group": "Pmm2", "property": "electric field gradients and quadrupole couplings", "method": {"name": "r²SCAN", "program": "dft", "known_error": "These runs use's own PAW data, which differ from the ground state's."}, "notes": ["The gradients are for atoms at rest. Vzz is the tensor's principal value of largest size. A coupling is the size of eQVzz/h, for the isotope's tabulated quadrupole moment Q (Stone, IAEA, INDC(NDS)-0833, 2021). A site's number counts its element's sites in the structure's order.", "Spin–orbit coupling is left out, which can move the gradients at and beside Pt. In our tests it moved some heavy elements' by next to nothing, and Bi's in Bi₂Se₃ by over half.", "We haven't compared a gradient at Pt with measurement, so the known error doesn't cover it."], "values": {"sites": {"Sr1": {"Vzz_1e21_V_per_m2": -2.41, "asymmetry": 0.66, "isotope": "87Sr", "quadrupole_coupling_size_MHz": 17.7, "highest_NQR_line_MHz": 2.85}, "Sr2": {"Vzz_1e21_V_per_m2": -3.5, "asymmetry": 0.38, "isotope": "87Sr", "quadrupole_coupling_size_MHz": 25.8, "highest_NQR_line_MHz": 4.26}, "Pt": {"Vzz_1e21_V_per_m2": 29.3, "asymmetry": 0.52, "Vzz_axis": "along a"}, "Ga1": {"Vzz_1e21_V_per_m2": 9.23, "asymmetry": 0.08, "isotope": "69Ga", "quadrupole_coupling_size_MHz": 38.2, "highest_NQR_line_MHz": 19.1}, "Ga2": {"Vzz_1e21_V_per_m2": 9.39, "asymmetry": 0.42, "isotope": "69Ga", "quadrupole_coupling_size_MHz": 38.8, "highest_NQR_line_MHz": 20.0}, "Ga3": {"Vzz_1e21_V_per_m2": -5.38, "asymmetry": 0.64, "isotope": "69Ga", "quadrupole_coupling_size_MHz": 22.2, "highest_NQR_line_MHz": 11.9}}}, "structure": {"cell": {"a": 4.526, "b": 4.335, "c": 7.609}, "sites": [["Sr", "1a", 0, 0, 0], ["Sr", "1b", 0, 0.5, 0.4815], ["Pt", "1c", 0.5, 0, 0.3219], ["Ga", "1c", 0.5, 0, 0.6535], ["Ga", "1d", 0.5, 0.5, 0.1584], ["Ga", "1d", 0.5, 0.5, 0.819]], "relaxed_in": "r²SCAN", "starting_structure": "a calculated one from the Alexandria database"}, "ground_state": {"method": "r²SCAN", "program": "dft", "energy_above_hull_meV_per_atom": 41, "magnetic_order": "none"}, "notes_on_the_results": {"notes": ["By Löwdin's projections in the DFT code, Pt's d orbitals hold 9.07 electrons, and dxy + dx²−y² − (dxz + dyz)/2 − dz² is −0.12, with z along the axis of Vzz. These counts move charge from anions to cations, so they compare only between sites with like neighbours, and to about 0.03 electron. A positive imbalance makes Vzz more positive, but uneven p orbitals, which aren't counted, often outweigh it.", "The gradient at Pt is what is left of large parts that cancel.", "At Sr1, Sr2, Ga1, Ga2 and Ga3, a coarser mesh of k-points may change the gradient by up to a quarter, or by 0.04 × 10²¹ V/m² where it is small."]}, "run_times": {"this_property": ["r²SCAN single point with electric field gradients (6 atoms, 2,700 k-points): 63 s on 4 vCPUs (Intel Xeon).", "r²SCAN single point with electric field gradients on a coarser k-mesh as a check (6 atoms, 1,200 k-points): 66 s on 4 vCPUs (Intel Xeon).", "r²SCAN single point (6 atoms, 630 k-points): 38 s on 4 vCPUs (AMD EPYC).", "Together these used 11 vCPU-minutes."]}}